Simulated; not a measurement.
{"formula": "Rb2Pt3S4", "space_group": "Fmmm", "property": "point defect", "of": {"defect": "Rb vacancy"}, "method": {"name": "r²SCAN+rVV10 supercell at one k-point, searched from several starting structures in PBEsol, corrected for its size, and set against HSE06's band edges", "program": "VASP 6.6.1, with our DFT code for the band edges and the permittivity, and pydefect 0.10.1 for the correction", "known_error": "This sort of defect wasn't checked systematically, but donors' levels deeper than 0.1 eV were 0.4 eV from measured ones on average, and anion vacancies' 0.6 eV, and localised holes were up to 0.8 eV too deep; formation energies were 0.5 eV off for Schottky and Frenkel pairs, nearly all in halides, and a like calculation of neutral oxygen vacancies was 0.8 eV off."}, "notes": ["Charges from +1 to −1 were calculated, in a supercell of 54 atoms whose images lie 10.9 Å apart. There, at one mean-value k-point, away from Γ, VASP relaxed five defect structures with PBEsol, and then, with r²SCAN+rVV10, the best at each charge that the defect held. A relaxation stops, often at its first step in the second functional, once it is predicted to gain under 4 meV more in the first or 8 meV in the second, and that gain is counted. One that runs out of steps may have up to 50 meV left. The size correction (after Kumagai and Oba) uses a static permittivity of 6.9 to 10.1 by axis.", "The remaining notes are on the crystal's structure and ground state.", "The gap in r²SCAN+rVV10 is typically 20 to 30% too narrow, by our tests."], "caution": "Some of these results are doubtful; see the notes after them.", "values": {"host_band_gap_eV": 2.37, "stable_charges": [0, -1], "further_charges_may_be_stable": true, "transition_levels": [{"charges": "0/-1", "above_valence_band_eV": 0.45, "below_conduction_band_eV": 1.91, "kind": "hole localised at the defect"}], "formation_energy_with_fermi_level_at_valence_band_top_eV": {"0": 1.3, "-1": 1.75}, "formation_energy_with_fermi_level_in_mid_gap_eV": 0.57, "growth_for_these_energies": {"favours_the_defect": "most", "chemical_potentials_from_elements_at_0_K_eV": {"Rb": -1.8}, "in_equilibrium_with": ["the phases into which the crystal would decompose, in its place", "solid PtS from the Materials Project", "solid Rb₂PtS₂ from the Materials Project", "solid RbPt₂S₃ (structure by analogy)"]}, "opposite_growth": {"chemical_potentials_from_elements_at_0_K_eV": {"Rb": -1.73}, "in_equilibrium_with": ["the phases into which the crystal would decompose, in its place", "elemental Pt", "solid PtS from the Materials Project", "solid Rb₂PtS₂ from the Materials Project"], "adds_to_formation_energy_eV": 0.07}, "unpaired_electrons": {"0": 1, "-1": 0}}, "structure": {"cell": {"a": 6.344, "b": 10.894, "c": 12.715}, "sites": [["Rb", "8i", 0, 0, 0.3479], ["Pt", "4a", 0, 0, 0], ["Pt", "8e", 0.25, 0.25, 0], ["S", "16m", 0, 0.1671, 0.1172]], "relaxed_in": "r²SCAN+rVV10", "starting_structure": "a measured one from the Crystallography Open Database"}, "ground_state": {"method": "r²SCAN+rVV10", "program": "our DFT code", "energy_above_hull_meV_per_atom": 16, "magnetic_order": "none"}, "notes_on_the_results": {"notes": ["Aligned by the mean electrostatic potential, HSE06's valence-band top lies 0.49 eV below r²SCAN+rVV10's, and its conduction-band bottom 0.35 eV above r²SCAN+rVV10's, whose gap is 1.53 eV with the supercell's settings. These values leave out spin–orbit coupling, which narrows the ground state's gap by 0.02 eV. Unless it is said below, a deep level stays put while those edges move, so its depth changes by that edge's shift.", "At the level (0/−1) the hole is localised on a pair of Pt that were 3.15 Å apart. Its energy is taken from the orbital that it empties, in the distorted cell with that orbital filled, since r²SCAN would spread it out, and moves with the valence-band top from r²SCAN to HSE06. In our tests holes that spread this far over their neighbours came out 0.2 to 0.3 eV too deep in a cell of the usual size. It isn't known whether the defect can turn positive, since no starting structure put a second hole into the first one's distortion.", "At a charge of −1, its 8 nearest S (at first 3.45 to 3.68 Å away) move by under 0.05 Å on average, its 6 nearest Pt (at first 3.70 Å away) move about 0.05 Å outwards, and its 3 nearest Rb (at first 3.87 to 4.03 Å away) move about 0.3 Å inwards. At a charge of 0 the defect has the localised hole. It is shared by two Pt, which close from 3.15 to 2.92 Å and hold 30% and 20% of its orbital.", "These energies put the crystal 16 meV per atom above its competing phases of other formulas, which is within the functional's error, so it is taken as level with them, which narrows the chemical potentials' range or fixes them.", "The following capture's numbers are only for information, and aren't settled, since the carrier is loosely trapped, and in GaN such a one's emission came out 0.8 eV too low. At a charge of 0 the defect can capture an electron from the conduction-band bottom, which frees 1.91 eV. The atoms then move, by 5.9 amu^½ Å in mass-weighted distance, and give 0.28 eV to phonons, so the emission peaks at 1.63 eV. Of that relaxation, 0.09 eV is the correction for the cell's size, mostly for the ions' polarisation beyond it. The motion and its forces are only those within the cell. By the forces that set off that motion, the phonons' mean energy is 11 meV, and so the Huang–Rhys factor is 26. That makes the band 0.13 eV wide at half its height in the cold, and 0.29 eV at 300 K. The two states' parabolas cross 2.4 eV up, which is the classical barrier to capture without light. Any error in HSE06's gap passes into these energies.", "With the Fermi level less than 0.62 eV below the conduction-band bottom its energy is below zero, so it would form until it had pushed the Fermi level back.", "Another form of this crystal is 1 meV per atom lower, so this one may be unstable to a distortion that this supercell can't hold."]}, "run_times": {"this_property": ["Our DFT code, r²SCAN single point, 2 runs (9 atoms): 6 s (45 k-points) and 10 s (180 k-points) on 4 vCPUs (AMD EPYC).", "Our DFT code, r²SCAN single point with band energies, 3 runs (9 atoms, 45 k-points): from 6 s (bands at 15 k-points) to 13 s (bands at 60 k-points) on 4 vCPUs (AMD EPYC), summing to 27 s.", "Our DFT code, HSE06 single point with band energies (9 atoms, 45 k-points, bands at 6 k-points): 73 s on 16 vCPUs (Intel Xeon).", "Our DFT code, r²SCAN single point with band energies (9 atoms, 5×5×5 k-mesh, bands at 4 k-points): 12 s on 4 vCPUs (Intel Xeon).", "Our DFT code, r²SCAN DFPT Γ-point phonons, permittivity and Born charges with their ground state (9 atoms, 105 k-points, further k-points of its own for the field's response): 27 s on 16 vCPUs (AMD EPYC).", "pydefect, finite-size charge corrections, 8 runs: 2 to 4 s each on 4 vCPUs (AMD EPYC), summing to 24 s.", "Its runs, timed or not, include those on the perfect crystal, and any on an element, but not those behind its hull of competing phases."]}}